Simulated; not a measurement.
{"formula": "Mo2MnSnN", "space_group": "P4/mmm", "property": "optical response and colour of a metal", "method": {"name": "r²SCAN", "program": "dft", "known_error": "In our tests on 21 metals, its reflectance near 633 nm missed the measured one by 4 percentage points in the median, but by 19 to 28 in copper, TiN and AuAl₂, and in an earlier test by 38 in VN."}, "notes": ["The spectrum is that of independent particles, without local fields or spin–orbit coupling. The free electrons' damping isn't calculated, but taken as 0.1 eV. The transitions between bands are smeared by 0.1 eV, and their lifetimes, which would smooth peaks and dips, are left out.", "A reflectance is a flat surface's at normal incidence, and the colour is that of its mirror reflection in daylight. They and ε are means over polarisations. The film is free-standing and has that mean ε, and the sunlight is AM1.5G. The sphere is far smaller than the wavelength, and a value for a range is a mean over photon energy.", "These are the figures of the magnetic order that is given, and can change much with that order. The plasma energy and colour can be far off if the moments are false.", "The lowest plasmon is taken as the first energy at which ε₁ rises through zero with an ε₂ under 2, or under 5 if that zero is sharp. The strongest peak of energy loss can lie far higher. Over 8 eV ε₁ often grazes zero, so the plasmon can be many eV wide, and another zero could have counted. Its energy hasn't been tested against measurement.", "The remaining notes are on the crystal's structure and ground state.", "r²SCAN can give a metal moments that are too large, or that the real one lacks, and can choose the wrong order."], "values": {"unscreened_plasma_energy_of_free_electrons_eV": 4.31, "polarisation_of_plasmon_and_onset": "none, as they are those of the mean ε", "lowest_plasmon_eV": 19.15, "interband_onset_eV": null, "reflectance_percent": {"450 nm": 51, "550 nm": 58, "633 nm": 58, "650 nm": 59}, "permittivity_at_633_nm": {"ε1": -2.6, "ε2": 23}, "interband_ε2": {"0.5 eV": 80, "0.75 eV": 50, "1 eV": 39, "1.25 eV": 29, "1.5 eV": 32, "2 eV": 23, "3 eV": 14, "5 eV": 10}, "plasmonic_quality_−ε1/ε2_at_633_nm": 0.11, "colour_CIELAB": {"L*": 80, "a*": 0, "b*": 5, "C*": 5}, "sunlight_absorbed_by_an_opaque_piece_percent": 39, "daylight_through_a_10_nm_film_percent": 22, "width_of_hyperbolic_range_eV": 0.0, "absorption_of_a_small_sphere_in_water_um2_per_um3": {"400 to 700 nm": 15, "700 to 1350 nm": 4.5}, "mean_interband_ε2_from_800_to_2500_nm": 43}, "structure": {"cell": {"a": 4.208, "c": 3.961}, "sites": [["Mo", "2e", 0, 0.5, 0.5], ["Mn", "1a", 0, 0, 0], ["Sn", "1c", 0.5, 0.5, 0], ["N", "1b", 0, 0, 0.5]], "relaxed_in": "r²SCAN", "starting_structure": "a calculated one from the Alexandria database"}, "ground_state": {"method": "r²SCAN", "program": "dft", "energy_above_hull_meV_per_atom": 128, "magnetic_order": "ferromagnetic"}, "notes_on_the_results": {"notes": ["The free electrons' plasma energy is 4.31 eV (4.3 across c and 4.4 along c). The mean ε₁ first rises through zero at 1.36 eV, but with an ε₂ of 29 that is too damped to count as a plasmon. The lowest zero that is sharp, or has little loss, is the plasmon at 19.15 eV.", "Up to 8 eV, the mean ε₂ of the transitions between bands has a local peak of 11 at 6.3 eV. It is already over 1 at 0.3 eV, the lowest energy that is looked at, so no onset is given. A clear window, in which it stays under 1 just above the plasmon, is looked for only where the plasmon lies under 5 eV.", "At 633 nm, depending on the polarisation, it reflects 57% across c and 61% along c, a contrast of 4 points.", "The absorption of a small sphere of it in water has no strong, clear peak between 0.5 and 5 eV, but rises to 45 μm² per μm³ by 5 eV. The sphere's plasmon needs ε₁ near −3.5 and a small ε₂.", "From 4.96 eV to 5.67 eV, ε₁ is negative for one polarisation and positive for another, and that is the widest of several such stretches. But to count as hyperbolic it has to be larger in size than ε₂ in both, and no such range is 0.05 eV wide. Within that stretch it comes nearest at 5.21 eV, where ε is 0.78 + 10i across c and −0.83 + 11i along c."]}, "run_times": {"this_property": ["r²SCAN single point with independent-particle optics (5 atoms, 1,458 k-points, 71 bands, k·p interpolation between the k-points, spin-polarised): 62 s on 4 vCPUs (AMD EPYC)."]}}